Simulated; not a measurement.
{"title": "The residual resistivity of Mo3Si (A15) with Mo on sites of Si, 3.1 for each 100 of all its sites, which is 12% of its Si sites", "composition, at.%": {"Si": 21.9, "Mo": 78.1}, "the perfect crystal": "Mo3Si (A15), Pm-3n (223)", "series": ["The residual resistivity of Mo3Si (A15) with Mo on sites of Si", "The residual resistivity of Mo3Si (A15) with defects, about 3 for each 100 of all the crystal's sites", "The residual resistivity of silicides with the other element on sites of Si, about 3 for each 100 of all the crystal's sites"], "method": "The Kubo–Greenwood formula, summed by our own script on the levels and velocities of plane-wave PAW DFT in VASP 6.6.1, in r²SCAN, PBEsol and LDA, all on structures that PBEsol relaxed at 400 eV on 2×2×2 k-points. Each method has one self-consistent run on each cell, on 8 other inequivalent k-points, at 400 eV, with a Gaussian smearing of 0.1 eV and the PBE PAW datasets Si and Mo. The runs have no spin, and no moments were tried. A periodic cell conducts perfectly by itself, so each one's conductivity, as a mean over directions, was summed with an added scattering rate η of 0.1 to 0.5 eV (a Lorentzian's half width), and fitted to 1/(ρ + aη) + cη. The result is the cells' mean ρ, and the extrapolation is our own. The atoms are at rest, so it leaves out phonons, as well as grain boundaries, surfaces, spin–orbit coupling and localisation beyond the cell.", "structures found by": "Three supercells of different shapes each had 48 Si and 144 Mo sites. In each, 6 random Si atoms were replaced by Mo. Each cell was shaken and relaxed on the learned potential PET-MAD, and PBEsol then relaxed its atoms and its cell. The disorder is frozen in, and wasn't annealed. We didn't calculate whether the crystal would hold so much, or would hold it in this form, so a real film may instead have other defects, clusters or a second phase.", "our tests": "We compared about 680 of our results with about 3 defects for each 100 sites, in PBEsol, with the dilute limit by another method and program, which they needn't match exactly. In hosts with ample carriers, about 530 defects with no spin gave a median of 0.99 times that limit, with four fifths between 0.78 and 1.22 times, and all between 0.3 and 2.5. Another 70 weak scatterers, whose limit is under 5 µΩ·cm, gave 0.8 to 2.3 times, and 34 that were run with spin 0.2 to 1.9. In semimetals and other hosts with few carriers, 46 gave 0.1 to 3.3 times. That leaves out the cases that we call unresolved and ten whose guests lay in another place, and no larger amount was compared. The functionals share these errors, so their spread is no bound on them.", "lab check": "This method narrowly passed its lab check on crystals. r²SCAN (or PBEsol, for three with moments) was off by a factor of 1.32 on average, where our limit for passing is 1.35, against the measured residual resistivities of 21 crystals with 2 to 26% of vacancies or solutes. It gave 0.6 to 1.3 times the measured value, but 3.5 times for one nitride whose perfect crystal is unstable. It put in the right order all ten pairs that differ only in amount, and whose measured values differ by over 20%. None had interstitials or exchanged atoms, and none was of NiAl, TiN, Ru, Mo, Rh or Ir.", "results": {"r²SCAN": {"the residual resistivity, in µΩ·cm": 58.1, "the same from each cell alone, µΩ·cm": [60.1, 55.8, 58.4], "the same from η of 0.2 to 0.6 eV, µΩ·cm": 60.3, "the same for the perfect crystal, which should give zero, µΩ·cm": 2.9, "states at the Fermi level, per eV and atom": 0.5, "the perfect crystal's states there": 0.41}, "PBEsol": {"the residual resistivity, in µΩ·cm": 60.4, "the same from each cell alone, µΩ·cm": [61.9, 59.2, 60.0], "the same from η of 0.2 to 0.6 eV, µΩ·cm": 62.3, "the same for the perfect crystal, which should give zero, µΩ·cm": 3.2, "states at the Fermi level, per eV and atom": 0.53, "the perfect crystal's states there": 0.43}, "LDA": {"the residual resistivity, in µΩ·cm": 60.3, "the same from each cell alone, µΩ·cm": [61.9, 59.2, 59.8], "the same from η of 0.2 to 0.6 eV, µΩ·cm": 62.2, "the same for the perfect crystal, which should give zero, µΩ·cm": 3.2, "states at the Fermi level, per eV and atom": 0.53, "the perfect crystal's states there": 0.43}}, "the methods' range, as % of their mean": 4, "the resistivity over the number of defects for each 100 of all the sites, µΩ·cm": {"r²SCAN": 19, "PBEsol": 19, "LDA": 19}, "the relaxed cells, in PBEsol": {"density, g/cm³": 9.34, "the perfect crystal's density, g/cm³": 9.2, "swelling over the perfect crystal with as many sites, % by volume (unsure by 0.5 points or more)": 1.2, "the largest principal strain of any cell against the perfect crystal, at equal volumes, % (unsure by up to 2 points)": 0.1, "rms move of the atoms from their sites, Å": 0.02, "shortest and typical distance from an atom of the first element to the nearest of the second, Å": {"Si–Si": [4.18, 4.2], "Si–Mo": [2.69, 2.7], "Mo–Mo": [2.41, 2.43]}}, "the first cell": {"vectors, Å": [[0.002, -9.743, -9.745], [-0.001, -9.744, 9.746], [-14.587, 0.001, 0.002]], "atoms, Å": [["Si", -7.29, -12.18, 2.44], ["Si", -7.29, -7.31, -2.44], ["Si", -9.72, -9.74, -4.85], ["Si", -7.31, -7.31, 2.44], ["Si", -9.74, -9.75, 0.0], ["Si", -7.28, -7.31, 7.31], ["Si", -9.72, -9.74, 4.86], ["Si", -7.27, -12.18, 7.31], ["Si", -9.72, -4.88, -4.88], ["Si", -7.29, -12.18, -7.3], ["Si", -7.29, -12.18, -2.44], ["Si", -9.72, -14.61, -4.87], ["Si", -7.29, -7.31, -7.31], ["Si", -2.42, -12.2, 2.44], ["Si", -4.85, -14.63, 0.0], ["Si", -2.43, -7.3, -2.46], ["Si", -4.86, -9.74, -4.89], ["Si", -2.43, -17.05, -2.42], ["Si", -4.86, -9.75, 4.89], ["Si", -2.44, -12.18, 7.31], ["Si", -4.86, -4.88, -4.88], ["Si", -2.43, -12.16, -7.31], ["Si", -4.85, -4.85, -0.01], ["Si", -2.43, -12.18, -2.44], ["Si", -4.86, -14.61, -4.87], ["Si", -2.43, -7.31, -7.31], ["Si", -4.85, -19.48, 0.0], ["Si", -12.16, -12.17, 2.43], ["Si", -0.02, -14.61, 0.0], ["Si", -12.16, -7.32, -2.43], ["Si", 0.0, -9.74, -4.87], ["Si", -12.15, -7.31, 2.44], ["Si", -14.56, -9.75, 0.0], ["Si", -12.17, -17.03, -2.44], ["Si", 0.0, -9.74, 4.88], ["Si", 0.0, -4.88, -4.88], ["Si", -12.16, -12.18, -7.28], ["Si", -0.02, -4.87, 0.0], ["Si", -12.16, -12.17, -2.43], ["Si", 0.0, -14.61, -4.87], ["Si", -12.16, -7.3, -7.3], ["Si", -0.01, -19.48, 0.01], ["Mo", -9.72, -14.6, 0.0], ["Mo", -9.73, -12.16, 1.24], ["Mo", -9.73, -12.18, 3.65], ["Mo", -7.33, -10.97, 0.0], ["Mo", -7.25, -13.38, 0.0], ["Mo", -6.08, -14.63, 2.43], ["Mo", -8.49, -14.61, 2.47], ["Mo", -9.72, -7.31, -3.65], ["Mo", -9.72, -7.34, -1.24], ["Mo", -7.28, -6.09, -4.87], ["Mo", -7.29, -8.52, -4.87], ["Mo", -6.08, -9.74, -2.46], ["Mo", -8.49, -9.75, -2.44], ["Mo", -9.73, -7.33, 1.24], ["Mo", -9.73, -7.3, 3.66], ["Mo", -7.26, -6.1, -0.01], ["Mo", -7.34, -8.51, -0.01], ["Mo", -6.08, -9.74, 2.46], ["Mo", -8.5, -9.74, 2.44], ["Mo", -9.72, -7.29, 6.1], ["Mo", -9.72, -17.04, -1.23], ["Mo", -7.29, -6.09, 4.88], ["Mo", -7.3, -8.52, 4.88], ["Mo", -6.08, -9.74, 7.32], ["Mo", -8.5, -9.75, 7.28], ["Mo", -9.69, -12.18, 6.08], ["Mo", -9.68, -2.44, -1.23], ["Mo", -7.29, -10.96, 4.87], ["Mo", -7.27, -13.4, 4.87], ["Mo", -6.07, -4.87, -2.44], ["Mo", -8.49, -4.87, -2.47], ["Mo", -9.73, -4.89, 0.0], ["Mo", -9.73, -2.44, 1.24], ["Mo", -9.72, -12.18, -6.09], ["Mo", -7.26, -1.23, 0.01], ["Mo", -7.26, -3.64, 0.01], ["Mo", -6.08, -4.87, 2.44], ["Mo", -8.49, -4.88, 2.47], ["Mo", -9.72, -12.18, -3.65], ["Mo", -9.73, -12.16, -1.24], ["Mo", -7.29, -10.96, -4.87], ["Mo", -7.28, -13.39, -4.87], ["Mo", -6.08, -14.62, -2.43], ["Mo", -8.49, -14.6, -2.46], ["Mo", -9.73, 0.0, 0.0], ["Mo", -9.73, -17.05, 1.24], ["Mo", -9.72, -7.3, -6.1], ["Mo", -7.26, -15.85, 0.0], ["Mo", -7.27, -18.26, 0.0], ["Mo", -6.08, -9.74, -7.31], ["Mo", -8.5, -9.74, -7.27], ["Mo", -4.86, -12.21, 1.23], ["Mo", -4.86, -12.18, 3.65], ["Mo", -2.4, -10.97, 0.01], ["Mo", -2.44, -13.39, 0.01], ["Mo", -1.22, -14.62, 2.43], ["Mo", -3.64, -14.62, 2.44], ["Mo", -4.86, -7.31, -3.66], ["Mo", -4.84, -7.28, -1.24], ["Mo", -2.43, -6.09, -4.88], ["Mo", -2.43, -8.53, -4.88], ["Mo", -1.22, -9.75, -2.44], ["Mo", -3.64, -9.75, -2.48], ["Mo", -2.44, -7.32, 2.43], ["Mo", -4.86, -9.74, 0.01], ["Mo", -4.88, -7.27, 1.22], ["Mo", -4.89, -7.31, 3.67], ["Mo", -2.44, -6.08, -0.03], ["Mo", -2.4, -8.53, -0.04], ["Mo", -1.2, -9.78, 2.44], ["Mo", -3.65, -9.78, 2.47], ["Mo", -4.85, -7.31, 6.09], ["Mo", -4.84, -17.05, -1.22], ["Mo", -2.43, -6.08, 4.9], ["Mo", -2.42, -8.53, 4.91], ["Mo", -1.21, -9.75, 7.32], ["Mo", -3.65, -9.75, 7.32], ["Mo", -4.86, -12.17, 6.08], ["Mo", -4.84, -2.43, -1.23], ["Mo", -2.43, -10.96, 4.87], ["Mo", -2.43, -13.4, 4.86], ["Mo", -1.21, -4.86, -2.44], ["Mo", -3.64, -4.86, -2.45], ["Mo", -4.85, -2.43, 1.23], ["Mo", -4.86, -12.16, -6.08], ["Mo", -2.44, -1.21, 0.01], ["Mo", -2.44, -3.66, 0.01], ["Mo", -1.21, -4.84, 2.44], ["Mo", -3.65, -4.83, 2.45], ["Mo", -4.86, -12.17, -3.65], ["Mo", -4.85, -12.2, -1.23], ["Mo", -2.42, -10.97, -4.88], ["Mo", -2.43, -13.4, -4.88], ["Mo", -1.22, -14.6, -2.43], ["Mo", -3.64, -14.61, -2.43], ["Mo", -4.84, -17.05, 1.23], ["Mo", -4.86, -7.31, -6.09], ["Mo", -2.43, -15.83, 0.0], ["Mo", -2.43, -18.27, 0.0], ["Mo", -1.21, -9.74, -7.31], ["Mo", -3.65, -9.74, -7.31], ["Mo", -14.58, -12.19, 1.22], ["Mo", -14.57, -12.19, 3.66], ["Mo", -12.15, -10.97, 0.0], ["Mo", -12.19, -13.39, 0.0], ["Mo", -10.95, -14.62, 2.46], ["Mo", -13.38, -14.62, 2.43], ["Mo", -0.01, -7.32, -3.66], ["Mo", -0.01, -7.31, -1.22], ["Mo", -12.17, -6.09, -4.87], ["Mo", -12.16, -8.52, -4.86], ["Mo", -10.95, -9.74, -2.44], ["Mo", -13.38, -9.75, -2.43], ["Mo", -14.56, -7.3, 1.22], ["Mo", -14.56, -7.31, 3.67], ["Mo", -12.18, -6.1, 0.0], ["Mo", -12.14, -8.52, -0.01], ["Mo", -10.94, -9.74, 2.44], ["Mo", -13.38, -9.74, 2.43], ["Mo", -0.02, -7.3, 6.09], ["Mo", -0.03, -17.04, -1.22], ["Mo", -12.17, -6.09, 4.89], ["Mo", -12.16, -8.53, 4.88], ["Mo", -10.94, -9.71, 7.28], ["Mo", -13.38, -9.71, 7.32], ["Mo", -12.14, -2.44, -2.43], ["Mo", -0.03, -12.18, 6.08], ["Mo", -0.05, -2.43, -1.22], ["Mo", -12.16, -10.95, 4.84], ["Mo", -12.17, -13.4, 4.85], ["Mo", -10.94, -4.91, -2.47], ["Mo", -13.38, -4.9, -2.43], ["Mo", -0.01, -2.43, 1.22], ["Mo", -14.58, -12.17, -6.08], ["Mo", -12.19, -1.22, 0.04], ["Mo", -12.19, -3.65, 0.05], ["Mo", -10.96, -4.88, 2.48], ["Mo", -13.38, -4.88, 2.44], ["Mo", 0.0, -12.18, -3.65], ["Mo", 0.0, -12.18, -1.23], ["Mo", -12.16, -10.96, -4.86], ["Mo", -12.17, -13.39, -4.87], ["Mo", -10.96, -14.6, -2.46], ["Mo", -13.38, -14.61, -2.42], ["Mo", -0.02, -17.05, 1.23], ["Mo", 0.0, -7.31, -6.09], ["Mo", -12.19, -15.84, 0.0], ["Mo", -12.19, -18.25, 0.0], ["Mo", -10.95, -9.73, -7.26], ["Mo", -13.37, -9.73, -7.3]]}, "run_times": ["relaxations with the learned potential PET-MAD, and not DFT, 4 runs (192 atoms): 28 to 31 s each on 4 vCPUs (Intel Xeon).", "PBEsol relaxation, in VASP, 4 runs (192 atoms): 660 to 1,796 s each on 32 vCPUs (AMD EPYC, Intel Xeon).", "r²SCAN single point with optical matrix elements, in VASP, 6 runs (192 atoms): 1,639 to 3,143 s each on 32 vCPUs (AMD EPYC, Intel Xeon).", "PBEsol single point with optical matrix elements, in VASP, 6 runs (192 atoms): 1,193 to 4,552 s each on 32 vCPUs (AMD EPYC, Intel Xeon).", "LDA single point with optical matrix elements, in VASP, 6 runs (192 atoms): 816 to 2,327 s each on 32 vCPUs (AMD EPYC, Intel Xeon)."]}